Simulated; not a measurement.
{"series": "B on Ga's site in ordered InGaZnO4, at each charge, as a scatterer of heat", "what_changes": "the charge", "about": "These values are gathered from the members' own records, and the series may have further members that aren't given here. A pair of members is compared in the methods that have both. The methods disagree on it if two put it in opposite orders, each by more than any stated margin, and it's otherwise too close to tell if one is within that margin. Signs are counted likewise. A percentage is null where the mean size is within the margin. Agreement between methods doesn't show that they're right.", "quantities": [{"quantity": "the thermal resistivity that 1e20 defects per cm³ add at 300 K, in m K/kW", "methods_and_checks": ["Each value is from VASP's force constants in that method, our T-matrix for one defect, and phono3py's Boltzmann equation, with our own sum over the three lowest branches. HSE06 and PBEsol take part of their force constants from r²SCAN, so the three aren't independent. Scattering by free carriers is left out, and for dopants that give them the measured added resistivity is typically four times r²SCAN's. For other impurities r²SCAN's is typically off by a factor of 1.6, either way. Both missed our pass mark of 1.5. Defects nearly always lower the conductivity, so the tally of signs says little here."], "members": [{"member": "a charge of +2", "note": "In r²SCAN the guest has moved 0.5 Å off the site of the Ga that it replaces, so it isn't a plain substitution.", "r²SCAN": 18.7, "HSE06": 19.9, "PBEsol": 18.4}, {"member": "a charge of 0", "r²SCAN": 7.92, "HSE06": 7.6, "PBEsol": 8.29}], "agreement": {"all methods": {"on_each_member's_sign": {"agree": 2, "disagree": 0}, "on_each_pair's_order": {"agree": 1, "disagree": 0}}, "HSE06 against r²SCAN": {"on_each_member's_sign": {"agree": 2, "disagree": 0}, "on_each_pair's_order": {"agree": 1, "disagree": 0}, "mean_difference": 0.44, "mean_absolute_difference_as_percent_of_the_mean_size": 5.7, "mean_absolute_difference_in_changes_between_members_as_percent_of_their_mean_size": 14.1}, "PBEsol against r²SCAN": {"on_each_member's_sign": {"agree": 2, "disagree": 0}, "on_each_pair's_order": {"agree": 1, "disagree": 0}, "mean_difference": 0.035, "mean_absolute_difference_as_percent_of_the_mean_size": 2.5, "mean_absolute_difference_in_changes_between_members_as_percent_of_their_mean_size": 6.2}}}, {"quantity": "the fall in the conductivity, as a mean over directions, at 300 K with 1e20 defects per cm³, in per cent", "methods_and_checks": ["Each value is from VASP's force constants in that method, our T-matrix for one defect, and phono3py's Boltzmann equation, with our own sum over the three lowest branches. HSE06 and PBEsol take part of their force constants from r²SCAN, so the three aren't independent. Scattering by free carriers is left out, and for dopants that give them the measured added resistivity is typically four times r²SCAN's. For other impurities r²SCAN's is typically off by a factor of 1.6, either way. Both missed our pass mark of 1.5. Defects nearly always lower the conductivity, so the tally of signs says little here."], "members": [{"member": "a charge of +2", "note": "In r²SCAN the guest has moved 0.5 Å off the site of the Ga that it replaces, so it isn't a plain substitution.", "r²SCAN": 31.6, "HSE06": 33.7, "PBEsol": 30.0}, {"member": "a charge of 0", "r²SCAN": 16.3, "HSE06": 16.2, "PBEsol": 16.2}], "agreement": {"margin": 1.0, "all methods": {"on_each_member's_sign": {"agree": 2, "disagree": 0}, "on_each_pair's_order": {"agree": 1, "disagree": 0}}, "HSE06 against r²SCAN": {"on_each_member's_sign": {"agree": 2, "disagree": 0}, "on_each_pair's_order": {"agree": 1, "disagree": 0}, "mean_difference": 1.0, "mean_absolute_difference_as_percent_of_the_mean_size": 4.6, "mean_absolute_difference_in_changes_between_members_as_percent_of_their_mean_size": 14.4}, "PBEsol against r²SCAN": {"on_each_member's_sign": {"agree": 2, "disagree": 0}, "on_each_pair's_order": {"agree": 1, "disagree": 0}, "mean_difference": -0.85, "mean_absolute_difference_as_percent_of_the_mean_size": 3.5, "mean_absolute_difference_in_changes_between_members_as_percent_of_their_mean_size": 9.8}}}, {"quantity": "the guest's mean stiffness against being moved alone, as a change in per cent from that of the atom that it replaces", "methods_and_checks": ["Each value is from VASP's force constants in that method, our T-matrix for one defect, and phono3py's Boltzmann equation, with our own sum over the three lowest branches. HSE06 and PBEsol take part of their force constants from r²SCAN, so the three aren't independent. Scattering by free carriers is left out, and for dopants that give them the measured added resistivity is typically four times r²SCAN's. For other impurities r²SCAN's is typically off by a factor of 1.6, either way. Both missed our pass mark of 1.5."], "members": [{"member": "a charge of +2", "note": "In r²SCAN the guest has moved 0.5 Å off the site of the Ga that it replaces, so it isn't a plain substitution.", "r²SCAN": 29.0, "HSE06": 43.0, "PBEsol": 38.0}, {"member": "a charge of 0", "r²SCAN": 5.0, "HSE06": 15.0, "PBEsol": 13.0}], "agreement": {"margin": 2.0, "all methods": {"on_each_member's_sign": {"agree": 2, "disagree": 0}, "on_each_pair's_order": {"agree": 1, "disagree": 0}}, "HSE06 against r²SCAN": {"on_each_member's_sign": {"agree": 2, "disagree": 0}, "on_each_pair's_order": {"agree": 1, "disagree": 0}, "mean_difference": 12.0, "mean_absolute_difference_as_percent_of_the_mean_size": 70.6, "mean_absolute_difference_in_changes_between_members_as_percent_of_their_mean_size": 16.7}, "PBEsol against r²SCAN": {"on_each_member's_sign": {"agree": 2, "disagree": 0}, "on_each_pair's_order": {"agree": 1, "disagree": 0}, "mean_difference": 8.5, "mean_absolute_difference_as_percent_of_the_mean_size": 50.0, "mean_absolute_difference_in_changes_between_members_as_percent_of_their_mean_size": 4.2}}}]}